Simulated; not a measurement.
{"material": "amorphous B₆₉Si₂₃Ca₈ oxide", "nominal_atomic_percent": {"B": 26.8, "Ca": 3.11, "O": 61.17, "Si": 8.93}, "how_its_cells_were_made": "The learned potential PET-MAD-S 1.6 cooled 6 melts of about 100 atoms (starting temperature 3800 to 4200 K) at 100 to 110 K/ps, with its pressure corrected to DFT's, to 45% of their starting temperature, and then to 300 K in a few ps. VASP, in r²SCAN+rVV10 without spin, then relaxed each glass's atoms and volume at 0 K. Springs kept the hot anions from pairing. So fast a quench leaves more disorder than a real glass has, and the composition may really crystallise or unmix.", "cell": "Number 6 of 6. One cell's values scatter about the glass's.", "atoms_in_the_cell": {"B": 26, "Ca": 3, "O": 60, "Si": 9}, "structure": {"method": "A learned potential's quench, last relaxed in r²SCAN+rVV10 by our DFT code.", "cubic_cell_side_angstrom": 10.915, "positions_angstrom": {"B": [[6.66, 0.44, 4.28], [1.9, 5.35, 1.41], [2.44, 7.37, 7.43], [1.09, 2.04, 8.9], [9.9, 8.34, 9.88], [3.41, 3.95, 0.12], [1.56, 7.46, 2.49], [9.36, 3.08, 5.27], [6.7, 9.29, 5.31], [3.01, 0.84, 9.99], [0.43, 6.91, 0.47], [7.83, 5.91, 2.25], [7.41, 0.53, 8.6], [0.35, 10.26, 6.29], [5.22, 5.92, 5.26], [5.87, 4.91, 7.21], [1.73, 3.68, 7.14], [2.38, 0.44, 5.17], [8.55, 4.62, 9.5], [5.98, 6.74, 0.72], [10.49, 3.21, 3.16], [7.78, 7.15, 10.01], [4.63, 10.52, 5.5], [3.86, 8.06, 0.74], [4.42, 1.83, 0.73], [7.06, 7.18, 4.23]], "Ca": [[4.43, 2.74, 5.28], [3.61, 10.86, 2.69], [4.51, 5.25, 2.76]], "O": [[2.67, 1.54, 4.47], [5.85, 6.06, 6.48], [0.22, 6.51, 4.89], [1.24, 0.32, 5.96], [5.6, 3.35, 3.27], [3.25, 10.25, 5.08], [4.2, 9.33, 8.42], [8.06, 5.85, 9.79], [2.3, 10.51, 9.8], [8.56, 2.39, 6.14], [0.71, 7.8, 1.47], [0.06, 1.21, 9.23], [3.14, 8.03, 10.48], [7.43, 8.14, 5.1], [4.64, 0.46, 6.7], [6.4, 3.76, 6.65], [5.39, 9.3, 5.62], [5.79, 6.64, 4.18], [4.31, 0.88, 9.31], [0.92, 5.62, 0.53], [7.39, 10.45, 4.99], [7.56, 2.93, 1.42], [3.15, 4.72, 9.97], [2.74, 4.26, 1.31], [1.36, 4.4, 6.05], [9.78, 2.5, 4.11], [4.48, 3.12, 0.24], [10.55, 7.22, 10.35], [6.63, 7.47, 10.7], [5.28, 0.48, 4.4], [0.43, 4.21, 3.55], [2.33, 7.41, 6.07], [0.84, 2.96, 7.87], [10.24, 2.99, 1.83], [8.42, 4.15, 8.22], [10.54, 9.5, 9.69], [4.65, 6.85, 0.94], [3.13, 6.35, 7.99], [6.62, 5.84, 1.56], [3.08, 3.76, 7.47], [3.35, 1.02, 0.55], [0.27, 9.06, 5.63], [7.27, 1.27, 3.4], [6.47, 10.5, 8.46], [7.98, 6.73, 3.32], [10.34, 10.47, 7.26], [7.1, 1.82, 8.25], [9.69, 4.39, 5.55], [5.27, 4.83, 8.43], [9.14, 3.84, 10.45], [1.87, 8.34, 8.22], [1.68, 8.23, 3.59], [3.83, 8.95, 1.69], [5.41, 1.36, 1.56], [8.61, 0.23, 9.12], [8.88, 5.16, 1.87], [4.26, 5.06, 5.0], [8.57, 8.19, 9.61], [2.25, 2.01, 9.56], [2.24, 6.24, 2.41]], "Si": [[7.69, 3.01, 7.36], [1.14, 7.84, 5.08], [8.95, 3.69, 1.13], [4.88, 10.79, 8.21], [6.46, 2.31, 2.44], [0.22, 4.91, 5.03], [2.85, 9.1, 9.3], [3.66, 4.92, 8.46], [10.15, 10.82, 8.81]]}}, "density": {"method": "The volume that VASP's r²SCAN+rVV10 gave after the learned potential's quench.", "known_error": "It was 4% from the measured density (root mean square) in 45 oxide glasses and dense films.", "g_per_cm3": 2.06}, "thermal_conductivity": {"method": "Calculated by the harmonic theory of Allen and Feldman, in r²SCAN+rVV10 without spin, by our plane-wave PAW DFT code. That relaxed the cell's atoms again at its volume, to 0.003 eV/Å, and found its force constants by perturbation theory, at 500 eV and Γ. They were interpolated to 4×4×4 wavevectors, with the long-ranged forces of the Born charges. A mode's diffusivity sums its couplings to the others by the heat flux, and we gave that sum's delta function a Gaussian's standard deviation of 1.9 meV, which is four spacings of the lower half of the modes. The modes have Bose–Einstein statistics, and the structure is frozen at every temperature. Anharmonicity, the long free paths of sound waves, any electrons' heat and a film's interfaces are left out.", "known_error": "It usually reads low, and it failed its check on films. For about 55 bulk oxide glasses at room temperature, it gave a median 0.8 of the measured value, and 0.65 to 1.1 for eight in ten. About a quarter of those were measured as diffusivities, which we multiplied by our own heat capacities. For 19 oxide and nitride films the median was 0.8 too, but that range was 0.5 to 1.6, and it predicted the changes between one laboratory's films no better than assuming none. In–Zn and In–Ga–Zn oxides read 0.45 to 0.75, and no oxide of Hf or Zr could be checked. Other temperatures are nearly unchecked, and the cold values can be much lower still, as Si₃N₄'s was at 100 K.", "at_300_k_w_per_m_k": 0.592, "along_x_y_and_z_at_300_k_w_per_m_k": [0.498, 0.612, 0.667], "by_temperature_w_per_m_k": {"100 K": 0.305, "150 K": 0.406, "200 K": 0.482, "250 K": 0.542, "300 K": 0.592, "400 K": 0.67, "500 K": 0.726, "600 K": 0.766}}, "dielectric_response": {"method": "Perturbation theory in r²SCAN+rVV10 by our DFT code, on a shifted 2×2×2 mesh, with the ions' part from the harmonic modes at Γ. One soft mode can dominate that part in a cell.", "known_error": "These weren't themselves checked against measurements. In 356 oxide cells both constants were a median 2% above those of a method in VASP, whose static constant erred by about 25% against measured oxides. That one was 1.6 to 1.8 times too high for five of nine films with much La or Zr, and only 0.4 to 0.6 of the four highest measured constants, those of Nb₂O₅, SrTa₂O₆, LaLuO₃ and a bismuth borate.", "electronic_dielectric_constant": 2.2, "static_dielectric_constant": 4.02, "mean_born_charges_e": {"B": 2.18, "Ca": 2.27, "O": -1.55, "Si": 3.25}}, "run_times": ["r²SCAN+rVV10 relaxation, perturbation theory with a field and Allen–Feldman sums in our DFT code (98 atoms): 331 s on 16 vCPUs (AMD EPYC)."]}